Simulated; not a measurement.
{"formula": "Cu4InAl", "space_group": "F-43m", "property": "electric field gradients and quadrupole couplings", "method": {"name": "r²SCAN", "program": "dft", "known_error": "In our tests on 74 crystals, 83 quadrupole couplings of various elements lay typically 10% from the measured ones, and within 25% four times in five, though small ones can be far off."}, "notes": ["The gradients are for atoms at rest. Vzz is the tensor's principal value of largest size. A coupling is the size of eQVzz/h, for the isotope's tabulated quadrupole moment Q (Stone, IAEA, INDC(NDS)-0833, 2021).", "Spin–orbit coupling is left out, which can move the gradients at and beside In. In our tests it moved some heavy elements' by next to nothing, and Bi's in Bi₂Se₃ by over half."], "values": {"sites": {"Cu": {"Vzz_1e21_V_per_m2": -7.15, "asymmetry": 0.0, "Vzz_axis": "along ⟨111⟩", "isotope": "63Cu", "quadrupole_coupling_size_MHz": 38.0, "highest_NQR_line_MHz": 19.0}, "In": {"Vzz_1e21_V_per_m2": 0.0}, "Al": {"Vzz_1e21_V_per_m2": 0.0}}}, "structure": {"cell": {"a": 6.898}, "sites": [["Cu", "16e", 0.6245, 0.6245, 0.6245], ["In", "4a", 0, 0, 0], ["Al", "4c", 0.25, 0.25, 0.25]], "relaxed_in": "r²SCAN", "starting_structure": "a calculated one from the Alexandria database"}, "ground_state": {"method": "r²SCAN", "program": "dft", "energy_above_hull_meV_per_atom": 81, "magnetic_order": "none"}, "notes_on_the_results": {"notes": ["Among the atoms of Cu, Vzz lies along 4 different directions.", "By Löwdin's projections, Cu's d orbitals hold 9.76 electrons, and dxy + dx²−y² − (dxz + dyz)/2 − dz² is −0.01, with z along the axis of Vzz. These counts move charge from anions to cations, so they compare only between sites with like neighbours, and to about 0.03 electron. A positive imbalance makes Vzz more positive, but uneven p orbitals, which aren't counted, often outweigh it."]}, "run_times": {"this_property": ["r²SCAN single point with electric field gradients, 2 runs (6 atoms): 23 s (13×13×13 k-mesh) and 46 s (17×17×17 k-mesh) on 4 vCPUs (Intel Xeon).", "r²SCAN single point (6 atoms, 10×10×10 k-mesh): 24 s on 4 vCPUs (Intel Xeon).", "Together these used 6.2 vCPU-minutes."]}}